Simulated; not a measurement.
{"series": "Core levels after adsorption of Zr(NMe2)4 on Si(100)", "what_changes": "how the surface is ended", "about": "These values are gathered from the members' own records, and the series may have further members that aren't given here. A pair of members is compared in the methods that have both. The methods disagree on it if two put it in opposite orders, each by more than any stated margin, and it's otherwise too close to tell if one is within that margin. Signs are counted likewise. A percentage is null where the mean size is within the margin. Agreement between methods doesn't show that they're right.", "quantities": [{"quantity": "Zr 3d5/2 binding energy from the clean face's vacuum level, in eV", "methods_and_checks": ["Plane-wave PAW DFT in VASP 6.6.1, as the difference of total energies with and without a core hole, corrected on a surface for the hole's periodic images. Each functional takes the same structure, which r²SCAN+rVV10 in our DFT code relaxed, mostly from a learned potential's proposal. Each element's binding energies are tied to one measured line, so the functionals' agreement on their size shows little, and it's their changes between members that test them. The runs have a frozen core, and on our test molecules r²SCAN's 2p shifts of Al, Si, P and S were on average 6 to 7% larger than all-electron PySCF's, by up to 0.6 eV, and some metals' were off by as large a share or more. A small shift whose initial- and final-state parts nearly cancel can be off by a larger one. A member with unlike atoms of an element gives the sort that its note names. Unless the quantity names an element, that atom can be of another element from one member to the next, as the one that binds comes first. Outside metals each face has its own zero, its vacuum level, so a change of binding energy between faces includes that of their potentials, and spectra wouldn't show it as it stands. Members can differ in their site and coverage, and their own records have the known errors."], "members": [{"member": "bare Si(100), with buckled dimers (p(2×2))", "note": "3d5/2 of Zr in Zr(NMe2)4, bonded to 4 N, and to 2 Si of the surface; its own record has a doubt; its sort is unchecked against measurements. Its energy was slow to settle, probably as electrons drifted into a level that the hole pulls down, so every functional's value may include some or all of that transfer.", "HSE06": 185.71, "PBEsol": 185.31}, {"member": "Si(100)-(2×1), with one F on each dimer atom", "note": "3d5/2 of Zr in Zr(NMe2)4, bonded to 4 N, and to F of the surface; its own record has a doubt; its sort is unchecked against measurements", "r²SCAN": 186.44, "HSE06": 186.44, "PBEsol": 186.11}, {"member": "Si(100)-(2×1), with one NH₂ and one H on each dimer, and every NH₂ on the same side of the row", "note": "3d5/2 of Zr in Zr(NMe2)4, bonded to 4 N, and to N of the surface; its sort is unchecked against measurements", "r²SCAN": 184.24, "HSE06": 184.22, "PBEsol": 183.93}, {"member": "Si(100)-(2×1), with one OH and one H on each dimer, and every OH on the same side of the row", "note": "3d5/2 of Zr in Zr(NMe2)4, bonded to 4 N, and to O of the surface; its own record has a doubt; its sort is unchecked against measurements. Its energy was slow to settle, probably as electrons drifted into a level that the hole pulls down, so every functional's value may include some or all of that transfer.", "HSE06": 185.33, "PBEsol": 184.98}]}, {"quantity": "shift from free Zr(NMe2)4's Zr bonded to 4 N, in eV", "methods_and_checks": ["Plane-wave PAW DFT in VASP 6.6.1, as the difference of total energies with and without a core hole, corrected on a surface for the hole's periodic images. Each functional takes the same structure, which r²SCAN+rVV10 in our DFT code relaxed, mostly from a learned potential's proposal. Each element's binding energies are tied to one measured line, so the functionals' agreement on their size shows little, and it's their changes between members that test them. The runs have a frozen core, and on our test molecules r²SCAN's 2p shifts of Al, Si, P and S were on average 6 to 7% larger than all-electron PySCF's, by up to 0.6 eV, and some metals' were off by as large a share or more. A small shift whose initial- and final-state parts nearly cancel can be off by a larger one. A member with unlike atoms of an element gives the sort that its note names. Unless the quantity names an element, that atom can be of another element from one member to the next, as the one that binds comes first. Outside metals each face has its own zero, its vacuum level, so a change of binding energy between faces includes that of their potentials, and spectra wouldn't show it as it stands. Members can differ in their site and coverage, and their own records have the known errors."], "members": [{"member": "bare Si(100), with buckled dimers (p(2×2))", "note": "3d5/2 of Zr in Zr(NMe2)4, bonded to 4 N, and to 2 Si of the surface; counted from free Zr(NMe2)4's Zr bonded to 4 N; its own record has a doubt; its sort is unchecked against measurements. Its energy was slow to settle, probably as electrons drifted into a level that the hole pulls down, so every functional's value may include some or all of that transfer.", "HSE06": 0.49, "PBEsol": 0.38}, {"member": "Si(100)-(2×1), with one F on each dimer atom", "note": "3d5/2 of Zr in Zr(NMe2)4, bonded to 4 N, and to F of the surface; counted from free Zr(NMe2)4's Zr bonded to 4 N; its own record has a doubt; its sort is unchecked against measurements", "r²SCAN": 1.23, "HSE06": 1.22, "PBEsol": 1.18}, {"member": "Si(100)-(2×1), with one NH₂ and one H on each dimer, and every NH₂ on the same side of the row", "note": "3d5/2 of Zr in Zr(NMe2)4, bonded to 4 N, and to N of the surface; counted from free Zr(NMe2)4's Zr bonded to 4 N; its sort is unchecked against measurements", "r²SCAN": -0.98, "HSE06": -1.0, "PBEsol": -1.0}, {"member": "Si(100)-(2×1), with one OH and one H on each dimer, and every OH on the same side of the row", "note": "3d5/2 of Zr in Zr(NMe2)4, bonded to 4 N, and to O of the surface; counted from free Zr(NMe2)4's Zr bonded to 4 N; its own record has a doubt; its sort is unchecked against measurements. Its energy was slow to settle, probably as electrons drifted into a level that the hole pulls down, so every functional's value may include some or all of that transfer.", "HSE06": 0.11, "PBEsol": 0.05}]}, {"quantity": "N 1s binding energy from the clean face's vacuum level, in eV", "methods_and_checks": ["Plane-wave PAW DFT in VASP 6.6.1, as the difference of total energies with and without a core hole, corrected on a surface for the hole's periodic images. Each functional takes the same structure, which r²SCAN+rVV10 in our DFT code relaxed, mostly from a learned potential's proposal. Each element's binding energies are tied to one measured line, so the functionals' agreement on their size shows little, and it's their changes between members that test them. The runs have a frozen core, and on our test molecules r²SCAN's 2p shifts of Al, Si, P and S were on average 6 to 7% larger than all-electron PySCF's, by up to 0.6 eV, and some metals' were off by as large a share or more. A small shift whose initial- and final-state parts nearly cancel can be off by a larger one. A member with unlike atoms of an element gives the sort that its note names. Unless the quantity names an element, that atom can be of another element from one member to the next, as the one that binds comes first. Outside metals each face has its own zero, its vacuum level, so a change of binding energy between faces includes that of their potentials, and spectra wouldn't show it as it stands. Members can differ in their site and coverage, and their own records have the known errors."], "members": [{"member": "bare Si(100), with buckled dimers (p(2×2))", "note": "1s of N in Zr(NMe2)4, bonded to 2 C and Zr, and to Si of the surface; its sort is unchecked against measurements", "r²SCAN": 404.25, "HSE06": 404.29, "PBEsol": 404.29}, {"member": "Si(100)-(2×1), with one F on each dimer atom", "note": "1s of N in Zr(NMe2)4, bonded to 2 C and Zr, and to Si of the surface; its own record has a doubt; its sort is unchecked against measurements", "r²SCAN": 404.99, "HSE06": 405.11, "PBEsol": 405.06}, {"member": "Si(100)-(2×1), with one NH₂ and one H on each dimer, and every NH₂ on the same side of the row", "note": "1s of N in Zr(NMe2)4, bonded to 2 C and Zr; its sort is unchecked against measurements", "r²SCAN": 401.56, "HSE06": 401.59, "PBEsol": 401.72}, {"member": "Si(100)-(2×1), with one OH and one H on each dimer, and every OH on the same side of the row", "note": "1s of N in Zr(NMe2)4, bonded to 2 C and Zr, and to Si of the surface; its sort is unchecked against measurements", "r²SCAN": 403.46, "HSE06": 403.56, "PBEsol": 403.57}], "agreement": {"all methods": {"on_each_member's_sign": {"agree": 4, "disagree": 0}, "on_each_pair's_order": {"agree": 6, "disagree": 0}}, "HSE06 against r²SCAN": {"on_each_member's_sign": {"agree": 4, "disagree": 0}, "on_each_pair's_order": {"agree": 6, "disagree": 0}, "mean_difference": 0.0725, "mean_absolute_difference_as_percent_of_the_mean_size": 0.0, "mean_absolute_difference_in_changes_between_members_as_percent_of_their_mean_size": 3.0}, "PBEsol against r²SCAN": {"on_each_member's_sign": {"agree": 4, "disagree": 0}, "on_each_pair's_order": {"agree": 6, "disagree": 0}, "mean_difference": 0.095, "mean_absolute_difference_as_percent_of_the_mean_size": 0.0, "mean_absolute_difference_in_changes_between_members_as_percent_of_their_mean_size": 3.6}}}, {"quantity": "shift from free Zr(NMe2)4's N bonded to 2 C and Zr, in eV", "methods_and_checks": ["Plane-wave PAW DFT in VASP 6.6.1, as the difference of total energies with and without a core hole, corrected on a surface for the hole's periodic images. Each functional takes the same structure, which r²SCAN+rVV10 in our DFT code relaxed, mostly from a learned potential's proposal. Each element's binding energies are tied to one measured line, so the functionals' agreement on their size shows little, and it's their changes between members that test them. The runs have a frozen core, and on our test molecules r²SCAN's 2p shifts of Al, Si, P and S were on average 6 to 7% larger than all-electron PySCF's, by up to 0.6 eV, and some metals' were off by as large a share or more. A small shift whose initial- and final-state parts nearly cancel can be off by a larger one. A member with unlike atoms of an element gives the sort that its note names. Unless the quantity names an element, that atom can be of another element from one member to the next, as the one that binds comes first. Outside metals each face has its own zero, its vacuum level, so a change of binding energy between faces includes that of their potentials, and spectra wouldn't show it as it stands. Members can differ in their site and coverage, and their own records have the known errors."], "members": [{"member": "bare Si(100), with buckled dimers (p(2×2))", "note": "1s of N in Zr(NMe2)4, bonded to 2 C and Zr, and to Si of the surface; counted from free Zr(NMe2)4's N bonded to 2 C and Zr; its sort is unchecked against measurements", "r²SCAN": 1.4, "HSE06": 1.41, "PBEsol": 1.27}, {"member": "Si(100)-(2×1), with one F on each dimer atom", "note": "1s of N in Zr(NMe2)4, bonded to 2 C and Zr, and to Si of the surface; counted from free Zr(NMe2)4's N bonded to 2 C and Zr; its own record has a doubt; its sort is unchecked against measurements", "r²SCAN": 2.15, "HSE06": 2.23, "PBEsol": 2.05}, {"member": "Si(100)-(2×1), with one NH₂ and one H on each dimer, and every NH₂ on the same side of the row", "note": "1s of N in Zr(NMe2)4, bonded to 2 C and Zr; counted from free Zr(NMe2)4's N bonded to 2 C and Zr; its sort is unchecked against measurements", "r²SCAN": -1.28, "HSE06": -1.29, "PBEsol": -1.3}, {"member": "Si(100)-(2×1), with one OH and one H on each dimer, and every OH on the same side of the row", "note": "1s of N in Zr(NMe2)4, bonded to 2 C and Zr, and to Si of the surface; counted from free Zr(NMe2)4's N bonded to 2 C and Zr; its sort is unchecked against measurements", "r²SCAN": 0.62, "HSE06": 0.68, "PBEsol": 0.55}], "agreement": {"all methods": {"on_each_member's_sign": {"agree": 4, "disagree": 0}, "on_each_pair's_order": {"agree": 6, "disagree": 0}}, "HSE06 against r²SCAN": {"on_each_member's_sign": {"agree": 4, "disagree": 0}, "on_each_pair's_order": {"agree": 6, "disagree": 0}, "mean_difference": 0.035, "mean_absolute_difference_as_percent_of_the_mean_size": 2.9, "mean_absolute_difference_in_changes_between_members_as_percent_of_their_mean_size": 2.9}, "PBEsol against r²SCAN": {"on_each_member's_sign": {"agree": 4, "disagree": 0}, "on_each_pair's_order": {"agree": 6, "disagree": 0}, "mean_difference": -0.08, "mean_absolute_difference_as_percent_of_the_mean_size": 5.9, "mean_absolute_difference_in_changes_between_members_as_percent_of_their_mean_size": 3.3}}}, {"quantity": "C 1s binding energy from the clean face's vacuum level, in eV", "methods_and_checks": ["Plane-wave PAW DFT in VASP 6.6.1, as the difference of total energies with and without a core hole, corrected on a surface for the hole's periodic images. Each functional takes the same structure, which r²SCAN+rVV10 in our DFT code relaxed, mostly from a learned potential's proposal. Each element's binding energies are tied to one measured line, so the functionals' agreement on their size shows little, and it's their changes between members that test them. The runs have a frozen core, and on our test molecules r²SCAN's 2p shifts of Al, Si, P and S were on average 6 to 7% larger than all-electron PySCF's, by up to 0.6 eV, and some metals' were off by as large a share or more. A small shift whose initial- and final-state parts nearly cancel can be off by a larger one. A member with unlike atoms of an element gives the sort that its note names. Unless the quantity names an element, that atom can be of another element from one member to the next, as the one that binds comes first. Outside metals each face has its own zero, its vacuum level, so a change of binding energy between faces includes that of their potentials, and spectra wouldn't show it as it stands. Members can differ in their site and coverage, and their own records have the known errors."], "members": [{"member": "bare Si(100), with buckled dimers (p(2×2))", "note": "1s of C in Zr(NMe2)4, bonded to 3 H and N; its sort is unchecked against measurements", "r²SCAN": 290.97, "HSE06": 290.94, "PBEsol": 290.88}, {"member": "Si(100)-(2×1), with one F on each dimer atom", "note": "1s of C in Zr(NMe2)4, bonded to 3 H and N; the mean of 6 at 291.53 and 2 at 291.52 in r²SCAN; its own record has a doubt; its sort is unchecked against measurements", "r²SCAN": 291.52, "HSE06": 291.55, "PBEsol": 291.46}, {"member": "Si(100)-(2×1), with one NH₂ and one H on each dimer, and every NH₂ on the same side of the row", "note": "1s of C in Zr(NMe2)4, bonded to 3 H and N; its sort is unchecked against measurements", "r²SCAN": 289.71, "HSE06": 289.71, "PBEsol": 289.69}, {"member": "Si(100)-(2×1), with one OH and one H on each dimer, and every OH on the same side of the row", "note": "1s of C in Zr(NMe2)4, bonded to 3 H and N; its sort is unchecked against measurements", "r²SCAN": 290.62, "HSE06": 290.65, "PBEsol": 290.57}], "agreement": {"all methods": {"on_each_member's_sign": {"agree": 4, "disagree": 0}, "on_each_pair's_order": {"agree": 6, "disagree": 0}}, "HSE06 against r²SCAN": {"on_each_member's_sign": {"agree": 4, "disagree": 0}, "on_each_pair's_order": {"agree": 6, "disagree": 0}, "mean_difference": 0.0075, "mean_absolute_difference_as_percent_of_the_mean_size": 0.0, "mean_absolute_difference_in_changes_between_members_as_percent_of_their_mean_size": 3.6}, "PBEsol against r²SCAN": {"on_each_member's_sign": {"agree": 4, "disagree": 0}, "on_each_pair's_order": {"agree": 6, "disagree": 0}, "mean_difference": -0.055, "mean_absolute_difference_as_percent_of_the_mean_size": 0.0, "mean_absolute_difference_in_changes_between_members_as_percent_of_their_mean_size": 3.8}}}, {"quantity": "shift from free Zr(NMe2)4's C bonded to 3 H and N, in eV", "methods_and_checks": ["Plane-wave PAW DFT in VASP 6.6.1, as the difference of total energies with and without a core hole, corrected on a surface for the hole's periodic images. Each functional takes the same structure, which r²SCAN+rVV10 in our DFT code relaxed, mostly from a learned potential's proposal. Each element's binding energies are tied to one measured line, so the functionals' agreement on their size shows little, and it's their changes between members that test them. The runs have a frozen core, and on our test molecules r²SCAN's 2p shifts of Al, Si, P and S were on average 6 to 7% larger than all-electron PySCF's, by up to 0.6 eV, and some metals' were off by as large a share or more. A small shift whose initial- and final-state parts nearly cancel can be off by a larger one. A member with unlike atoms of an element gives the sort that its note names. Unless the quantity names an element, that atom can be of another element from one member to the next, as the one that binds comes first. Outside metals each face has its own zero, its vacuum level, so a change of binding energy between faces includes that of their potentials, and spectra wouldn't show it as it stands. Members can differ in their site and coverage, and their own records have the known errors."], "members": [{"member": "bare Si(100), with buckled dimers (p(2×2))", "note": "1s of C in Zr(NMe2)4, bonded to 3 H and N; counted from free Zr(NMe2)4's C bonded to 3 H and N (the mean of 8 such atoms, at 290.89 eV in r²SCAN, which lie from 290.81 to 290.98); its sort is unchecked against measurements", "r²SCAN": 0.08, "HSE06": 0.03, "PBEsol": 0.01}, {"member": "Si(100)-(2×1), with one F on each dimer atom", "note": "1s of C in Zr(NMe2)4, bonded to 3 H and N; the mean of 6 at 0.63 and 2 at 0.63 in r²SCAN; counted from free Zr(NMe2)4's C bonded to 3 H and N (the mean of 8 such atoms, at 290.89 eV in r²SCAN, which lie from 290.81 to 290.98); its own record has a doubt; its sort is unchecked against measurements", "r²SCAN": 0.63, "HSE06": 0.63, "PBEsol": 0.6}, {"member": "Si(100)-(2×1), with one NH₂ and one H on each dimer, and every NH₂ on the same side of the row", "note": "1s of C in Zr(NMe2)4, bonded to 3 H and N; counted from free Zr(NMe2)4's C bonded to 3 H and N (the mean of 8 such atoms, at 290.89 eV in r²SCAN, which lie from 290.81 to 290.98); its sort is unchecked against measurements", "r²SCAN": -1.18, "HSE06": -1.21, "PBEsol": -1.18}, {"member": "Si(100)-(2×1), with one OH and one H on each dimer, and every OH on the same side of the row", "note": "1s of C in Zr(NMe2)4, bonded to 3 H and N; counted from free Zr(NMe2)4's C bonded to 3 H and N (the mean of 8 such atoms, at 290.89 eV in r²SCAN, which lie from 290.81 to 290.98); its sort is unchecked against measurements", "r²SCAN": -0.27, "HSE06": -0.27, "PBEsol": -0.3}], "agreement": {"all methods": {"on_each_member's_sign": {"agree": 3, "disagree": 0, "too_close_to_tell": 1}, "on_each_pair's_order": {"agree": 6, "disagree": 0}}, "HSE06 against r²SCAN": {"on_each_member's_sign": {"agree": 3, "disagree": 0, "too_close_to_tell": 1}, "on_each_pair's_order": {"agree": 6, "disagree": 0}, "mean_difference": -0.02, "mean_absolute_difference_as_percent_of_the_mean_size": 3.7, "mean_absolute_difference_in_changes_between_members_as_percent_of_their_mean_size": 3.1}, "PBEsol against r²SCAN": {"on_each_member's_sign": {"agree": 3, "disagree": 0, "too_close_to_tell": 1}, "on_each_pair's_order": {"agree": 6, "disagree": 0}, "mean_difference": -0.0325, "mean_absolute_difference_as_percent_of_the_mean_size": 6.0, "mean_absolute_difference_in_changes_between_members_as_percent_of_their_mean_size": 3.6}}}, {"quantity": "shift from the substrate's own line, of a surface atom that the species has changed, in eV", "methods_and_checks": ["Plane-wave PAW DFT in VASP 6.6.1, as the difference of total energies with and without a core hole, corrected on a surface for the hole's periodic images. Each functional takes the same structure, which r²SCAN+rVV10 in our DFT code relaxed, mostly from a learned potential's proposal. Each element's binding energies are tied to one measured line, so the functionals' agreement on their size shows little, and it's their changes between members that test them. The runs have a frozen core, and on our test molecules r²SCAN's 2p shifts of Al, Si, P and S were on average 6 to 7% larger than all-electron PySCF's, by up to 0.6 eV, and some metals' were off by as large a share or more. A small shift whose initial- and final-state parts nearly cancel can be off by a larger one. A member with unlike atoms of an element gives the sort that its note names. Unless the quantity names an element, that atom can be of another element from one member to the next, as the one that binds comes first. Outside metals each face has its own zero, its vacuum level, so a change of binding energy between faces includes that of their potentials, and spectra wouldn't show it as it stands. Members can differ in their site and coverage, and their own records have the known errors."], "members": [{"member": "bare Si(100), with buckled dimers (p(2×2))", "note": "2p3/2 of surface Si bonded to 3 Si, and to N of the species; its sort is unchecked against measurements", "r²SCAN": 0.49, "PBEsol": 0.43}, {"member": "Si(100)-(2×1), with one F on each dimer atom", "note": "2p3/2 of surface Si bonded to F and 3 Si, and to N of the species; its own record has a doubt; its sort is unchecked against measurements", "r²SCAN": 1.15, "HSE06": 1.2, "PBEsol": 1.02}, {"member": "Si(100)-(2×1), with one OH and one H on each dimer, and every OH on the same side of the row", "note": "2p3/2 of surface Si bonded to O and 3 Si, and to N of the species; its sort is unchecked against measurements", "r²SCAN": 1.42, "HSE06": 1.46, "PBEsol": 1.26}]}]}